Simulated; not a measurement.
{"formula": "KNbOCl4", "space_group": "C2", "property": "refractive index and optical absorption", "method": {"name": "r²SCAN+rVV10 by independent particles, moved to HSE06's gap, without excitons, local fields, phonons or spin–orbit coupling", "program": "dft", "known_error": "In our tests on 54 crystals with direct gaps over 1.2 eV, it missed the refractive index measured below the gap by 3% on average, while Abbe numbers were about a quarter too high, and absorption near the edge was often only half the measured."}, "notes": ["Local fields would lower the index and the absorption most for light polarised perpendicular to its layers. In our tests on four layered semiconductors, that index less the one within the layers was 0.2 to 0.6 too high, so a large birefringence may be half the real one, and a small one many times too small or of the wrong sign.", "The onsets share the error of HSE06's gap. In our tests on 25 oxides of early transition metals to which it gave 2 to 4 eV, HSE06 missed the measured gap, mostly an edge of absorption, by 0.4 eV on average, and was usually too wide.", "Coordinates of k are in the reciprocal axes of the conventional cell.", "The remaining notes are on the crystal's structure and ground state.", "The gap of a halide in r²SCAN+rVV10 is typically 25 to 35% too narrow, by our tests."], "values": {"refractive_index_at_long_wavelengths": 1.94, "electronic_permittivity": 3.78, "refractive_index_at_589_nm": 2.02, "refractive_index_at_589_nm_by_polarisation": {"along b": 1.93, "at 47° from c": 2.05, "at 29° from a": 2.07}, "birefringence_at_long_wavelengths": 0.103, "birefringence_at_589_nm": 0.139, "abbe_number": 16, "onset_of_direct_absorption_at_1_per_μm_eV": 3.75, "onset_above_band_gap_eV": 0.07, "onset_of_direct_absorption_at_10_per_μm_eV": 3.89, "direct_absorption_at_589_nm_per_μm": 0, "efficiency_of_an_ideal_solar_cell_0.5_μm_thick_by_direct_absorption_percent": 0.4}, "structure": {"cell": {"a": 12.165, "b": 3.996, "c": 7.144, "beta": 107.76}, "sites": [["K", "2a", 0, 0, 0], ["Nb", "2b", 0, 0.5613, 0.5], ["O", "2b", 0, 1.0016, 0.5], ["Cl", "4c", 0.1415, 0.493, 0.3334], ["Cl", "4c", 0.1463, 0.4933, 0.8106]], "relaxed_in": "r²SCAN+rVV10", "starting_structure": "a calculated one, made by putting other elements into a structure from the Materials Project or the Crystallography Open Database and relaxing it with the learned potential PET-OMat"}, "ground_state": {"method": "r²SCAN+rVV10", "program": "dft", "energy_above_hull_meV_per_atom": 0, "magnetic_order": "none"}, "notes_on_the_results": {"notes": ["Every transition is moved up by 0.86 eV, which makes the least direct gap 3.69 eV, as in HSE06. That is also its band gap, to within 0.02 eV.", "The transition across r²SCAN+rVV10's least direct gap, at the zone-boundary point k = (1, 0, 0), is forbidden or nearly so: its Kane energy 2|p|²/m is under 0.01 eV. The first transition at that point whose mean Kane energy is 1 eV or more lies 0.60 eV higher.", "Some polarisation reaches 1 per μm at 3.71 eV, and at 4.08 eV all of them do, a spread of 0.37 eV. The first polarisation lies at 11° from a and the last along b, 90° apart.", "Up to 11 eV, the mean ε₂, smoothed by 0.1 eV, has 5 peaks, of which the lowest in energy and the most prominent are 3.2 at 4.2 eV, 3.6 at 5.2 eV, 3.2 at 7.0 eV and 3.0 at 8.3 eV."]}, "run_times": {"this_property": ["HSE06 single point with band energies (7 atoms, 72 k-points, bands at 5 k-points): 18 s on 16 vCPUs (AMD EPYC).", "r²SCAN+rVV10 single point with independent-particle optics (7 atoms, 108 k-points, 65 bands, k·p interpolation between the k-points): 30 s on 4 vCPUs (AMD EPYC).", "r²SCAN+rVV10 single point with independent-particle optics (7 atoms, 108 k-points, 1 k-point for the optics, 20 empty bands): 26 s on 4 vCPUs (AMD EPYC).", "Together these used 8.5 vCPU-minutes."]}}